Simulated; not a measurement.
{"formula": "AlCrTe4", "space_group": "P2/m", "property": "one free layer's structure and bands, and the energy to peel it off the crystal", "method": {"name": "r²SCAN+rVV10", "program": "dft", "known_error": "Layers with moments or a Hubbard U are all but untested against measurement, and in our tests of r²SCAN+rVV10 on others its exfoliation energies lay within the wide scatter of measurements for three crystals and 35% under the one measurement for a fourth, and of gapless layers only graphene has been compared, whose work function it put 0.3 eV too low."}, "notes": ["Energies are for each Å² that the layer has in the crystal.", "The layer's values leave out spin–orbit coupling.", "The free layer keeps the order of spins that it has within the crystal, and no other was tried.", "r²SCAN can give a metal moments that the real one lacks, so the layer's may be false, and so may the bands that it has with them.", "The shortest contact between the crystal's layers is Te–Te.", "The layer was relaxed with about 14 Å of vacuum between its images, keeping its symmetry, and wasn't tested for distortions or unstable vibrations.", "The space group and the ground state are the bulk crystal's, as are the sizes of the errors in the later notes, though their warnings about the method hold for the layer too.", "The remaining notes are on the crystal's structure and ground state.", "r²SCAN+rVV10 can give a metal moments that are too large, or that the real one lacks, and can choose the wrong order."], "caution": "Some of these results are doubtful; see the notes after them.", "structure": {"free_layer": {"layer_group_in_its_standard_setting": "p2/m11", "cell": {"a": 3.291, "b": 13.985, "gamma": 90.0}, "columns": ["element", "x", "y", "height_Å", "moment_within_its_sphere_μB"], "atoms": [["Al", 0.0, 0.0, 0.0, 0.0], ["Al", 0.0, 0.5, 0.0, 0.0], ["Cr", 0.5, 0.25, 0.0, 3.18], ["Cr", 0.5, 0.75, 0.0, -3.18], ["Te", 0.5, 0.101, -1.77, -0.06], ["Te", 0.5, 0.601, -1.77, 0.06], ["Te", 0.0, 0.3481, -1.722, -0.09], ["Te", 0.0, 0.8481, -1.722, 0.09], ["Te", 0.0, 0.1519, 1.722, -0.09], ["Te", 0.0, 0.6519, 1.722, 0.09], ["Te", 0.5, 0.399, 1.77, -0.06], ["Te", 0.5, 0.899, 1.77, 0.06]], "relaxed_in": "r²SCAN+rVV10"}, "bulk_crystal": {"cell": {"a": 6.608, "b": 3.807, "c": 6.874, "beta": 109.87}, "sites": [["Al", "1a", 0, 0, 0], ["Cr", "1f", 0, 0.5, 0.5], ["Te", "2m", 0.2474, 0, 0.748], ["Te", "2n", 0.2552, 0.5, 0.2666]], "relaxed_in": "r²SCAN+rVV10", "starting_structure": "a calculated one from the Alexandria database"}}, "values": {"exfoliation_energy_meV_per_Å2": null, "layer_band_gap_eV": null, "layer_spacing_in_the_crystal_Å": 6.21, "shortest_contact_between_layers_Å": 3.7}, "ground_state": {"method": "r²SCAN+rVV10", "program": "dft", "energy_above_hull_meV_per_atom": 106, "magnetic_order": "antiferromagnetic"}, "notes_on_the_results": {"notes": ["As the free layer relaxes it breaks or forms bonds (Te–Te goes from 3.81 to 3.29 Å), so it's no longer the crystal's layer. The state of the free layer is in doubt, since its cell was still changing at our limit on its steps. So the relaxed layer's figures are unreliable, and none is given as a value. Its structure is given as its runs left it.", "By an estimate from runs of rigid layers, the crystal would gain 1.3 meV/Å² by sliding its layers to another stacking.", "The cell given is the layer's magnetic one, with 2 times the area of its chemical cell.", "The remaining notes are on the crystal's structure and ground state.", "Started from a learned potential's guess instead, DFT relaxes the crystal into another form, with space group P2/m and 27.56 Å³ per atom, which is 14 meV per atom lower, and which the energy above the hull doesn't count."]}, "run_times": {"this_property": ["r²SCAN+rVV10 single point, 11 runs (12 atoms, spin-polarised): from 16 s (60 k-points, cell with vacuum) to 61 s (660 k-points) on 16 vCPUs (AMD EPYC), summing to 7.8 min.", "r²SCAN+rVV10 relaxation in a fixed cell, 11 runs (12 atoms, 60 k-points, spin-polarised, cell with vacuum): from 21 s (4 steps) to 45 s (5 steps) on 16 vCPUs (AMD EPYC), summing to 5.2 min.", "r²SCAN+rVV10 single point with band energies (12 atoms, 68 k-points, bands at 111 k-points, spin-polarised, cell with vacuum): 66 s on 16 vCPUs (AMD EPYC).", "Together these used 3.8 vCPU-hours."]}}